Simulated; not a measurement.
{"formula": "BaIn3Sn", "space_group": "Imm2", "property": "Bader charges", "method": {"name": "r²SCAN, with Bader's analysis of the density", "program": "our DFT code", "known_error": "In our tests on over 100 crystals, our DFT code's and VASP's mean charges of an element differed by 0.01 e in the median, and by about 0.3 e at most, in perchlorates, where our DFT code's match a calculation with all the electrons."}, "notes": ["Sites are numbered by element in the order of the structure's list, and are given only where an element's atoms differ by 0.05 e or more.", "A Bader charge is not an oxidation state: in a salt it's usually smaller, and in an alloy it also counts how the atoms share the space.", "Our own script averages the atoms' charges, and gives any maximum of the density on a bond between two like atoms of a non-metal or metalloid to those atoms.", "Electrons between the atoms, as in an electride, count as an atom's unless the density has a maximum there.", "The values leave out spin–orbit coupling.", "The remaining notes are on the crystal's structure and ground state.", "r²SCAN puts grey tin, the reference for Sn, about 0.1 eV per atom too far below white tin, the metal (against the real difference in Mehl et al., arXiv:2010.07168). So a metal's formation energy can be about 0.1 eV too high for each Sn atom, as our fit to measured intermetallics also finds, with a wide scatter. That changes its energy above the hull only where elemental Sn is a competing phase."], "structure": {"cell": {"a": 5.099, "b": 5.31, "c": 11.499}, "sites": [["Ba", "2a", 0, 0, 0], ["In", "2a", 0, 0, 0.3689], ["In", "2b", 0, 0.5, 0.2527], ["In", "2b", 0, 0.5, 0.7423], ["Sn", "2a", 0, 0, 0.6169]], "relaxed_in": "r²SCAN", "starting_structure": "a calculated one from the Alexandria database"}, "values": {"mean_charges_e": {"Ba": 1.31, "In": -0.23, "Sn": -0.61}, "charges_of_unlike_sites_e": {"In1": -0.32, "In2": -0.18, "In3": -0.2}, "mean_basin_volumes_Å3": {"Ba": 30.8, "In": 30.1, "Sn": 34.6}}, "ground_state": {"method": "r²SCAN", "program": "our DFT code", "energy_above_hull_meV_per_atom": 15, "magnetic_order": "none"}, "run_times": {"this_property": ["Our DFT code, r²SCAN single point with Bader charges (5 atoms, 600 k-points): 37 s on 4 vCPUs (AMD EPYC)."]}}